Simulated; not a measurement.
{"formula": "AgTeF5", "space_group": "Pnma", "property": "spin–orbit splittings at the band edges", "method": {"name": "r²SCAN with spin–orbit coupling", "program": "dft", "known_error": "In our tests on 11 semiconductors with no atom heavier than tellurium, r²SCAN's split-off energies were typically 5% under the measured ones (in Carrier and Wei, arXiv:cond-mat/0403409), while its gaps are usually too narrow, and its spin splittings have had only one test against measurement (Sakano et al., arXiv:1205.3005)."}, "notes": ["The bands, and so the gap, were made self-consistent with spin–orbit coupling, with no atom moved.", "The crystal has an inversion, which with time reversal keeps every level twofold, so no band's spins are split.", "Coordinates of k are in the reciprocal axes of the conventional cell.", "The remaining notes are on the crystal's structure and ground state.", "r²SCAN+rVV10 puts Cu's and Ag's filled d levels too high, so such a compound's gap is typically 1 to 2 eV too narrow, and can close.", "With spin–orbit coupling a gap in r²SCAN+rVV10 is usually too narrow, so it needn't be nearer the real one than the gap without."], "caution": "The crystal's structure or ground state is in some doubt; see the notes after the results.", "structure": {"cell": {"a": 16.26, "b": 5.665, "c": 4.32}, "sites": [["Ag", "4c", 0.0608, 0.25, 0.2275], ["Te", "4c", 0.3445, 0.25, 0.3553], ["F", "4c", 0.4329, 0.25, 0.6485], ["F", "8d", 0.0794, 0.4974, 0.6989], ["F", "8d", 0.1933, 0.5111, 0.1561]], "relaxed_in": "r²SCAN+rVV10", "starting_structure": "a guess, made by putting other elements into another crystal's structure, and relaxing or resizing it with learned potentials"}, "values": {"r²SCAN_gap_without_the_coupling_eV": 3.84, "r²SCAN_gap_with_the_coupling_eV": 3.68, "valence_top_at": "near k = (0.33, 0.33, 0)", "conduction_bottom_at": "Γ", "valence_spin_splitting_meV": 0, "valence_spin_splitting_coefficient_α_eV_Å": 0, "conduction_spin_splitting_meV": 0, "conduction_spin_splitting_coefficient_α_eV_Å": 0}, "ground_state": {"method": "r²SCAN+rVV10", "program": "dft", "energy_above_hull_meV_per_atom": 0, "magnetic_order": "none"}, "notes_on_the_results": {"notes": ["Without the coupling, neither edge is a threefold level that lies clear of the other bands, so no split-off energy is given.", "The remaining notes are on the crystal's structure and ground state.", "The ground state's band edges weren't searched for again with spin–orbit coupling, so its gap with that may be too wide."]}, "run_times": {"this_property": ["r²SCAN single point (28 atoms, 24 k-points): 16 s on 4 vCPUs (AMD EPYC).", "r²SCAN single point (28 atoms, 112 k-points): 12 s on 16 vCPUs (AMD EPYC).", "r²SCAN single point with band energies (28 atoms, 24 k-points, bands at 57 k-points): 15 s on 16 vCPUs (AMD EPYC).", "r²SCAN single point with band energies (28 atoms, 24 k-points, bands at 4 k-points): 23 s on 4 vCPUs (AMD EPYC).", "r²SCAN+SOC single point with band energies (28 atoms, 24 k-points, with a search for the band edges over many further k-points): 19 s on 16 vCPUs (AMD EPYC).", "Together these used 15 vCPU-minutes."]}}